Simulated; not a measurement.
{"formula": "Y6CoZn", "space_group": "I4/mmm", "property": "plasma frequency and Fermi velocity", "method": {"name": "r²SCAN", "program": "The DFT code and BoltzTraP2 26.3.1", "known_error": "In our tests on 28 metals, its plasma frequencies missed the measured ones by 13% in the median and were mostly too high, most of all in the magnets Fe and FeSn, at 1.7 and 2.6 times the measured."}, "notes": ["BoltzTraP2 interpolated the bands from 1031 irreducible k-points. The sums over the Fermi surface are at 300 K, without spin–orbit coupling, averaged over magnetic domains. The plasma frequency is Drude's, unscreened. All electrons are taken to have one mean free path λ, which isn't calculated. Correlations that make electrons heavier are left out.", "These are the figures of the magnetic order that is given, and can change much with that order.", "The remaining notes are on the crystal's structure and ground state.", "r²SCAN puts the magnetic metals Cr, Fe and Co too low in energy beside many of their compounds, so one that has been made can seem unstable, most of all where that element is among its competing phases.", "A non-collinear magnetic order, of which none was calculated, may be lower.", "r²SCAN can give a metal moments that are too large, or that the real one lacks, and can choose the wrong order."], "caution": "The crystal's structure or ground state is in some doubt; see the notes after the results.", "structure": {"cell": {"a": 4.99, "c": 17.754}, "sites": [["Y", "4e", 0, 0, 0.2505], ["Y", "8g", 0, 0.5, 0.0954], ["Co", "2a", 0, 0, 0], ["Zn", "2b", 0, 0, 0.5]], "relaxed_in": "r²SCAN", "starting_structure": "a calculated one from the Alexandria database"}, "values": {"plasma_frequency_eV": 1.73, "rms_fermi_velocity_1e5_m_per_s": 1.95, "resistivity_times_mean_free_path_1e-16_ohm_m2": 34.4, "lowest_plasma_frequency_eV": 1.27, "highest_plasma_frequency_eV": 1.92, "resistivity_times_mean_free_path_along_best_axis_1e-16_ohm_m2": 28.8, "resistivity_times_mean_free_path_along_worst_axis_1e-16_ohm_m2": 56.1}, "ground_state": {"method": "r²SCAN", "program": "dft", "energy_above_hull_meV_per_atom": 54, "magnetic_order": "antiferromagnetic"}, "notes_on_the_results": {"notes": ["The plasma frequency is 1.92 eV in the ab plane and 1.27 along c, with a root mean square of 1.73. On their own k-mesh, these sums have 0.83 states per eV and atom at the Fermi level.", "The resistivity times λ is 28.8 × 10⁻¹⁶ Ω m² in the ab plane and 56.1 along c, with a harmonic mean of 34.4.", "The remaining notes are on the crystal's structure and ground state.", "In its magnetic order, a distortion strains the crystal by up to 0.5% and shifts atoms by up to 0.05 Å, which is averaged out in the structure that is given."]}, "run_times": {"this_property": ["r²SCAN single point with band energies, 8 runs (16 atoms, 288 k-points, spin-polarised): from 55 s (bands at 148 k-points) to 3.8 min (bands at 515 k-points) on 16 vCPUs, summing to 17 min.", "BoltzTraP2, band interpolation and Boltzmann transport, 4 runs (16 atoms, 22 bands): from 4 s (58 irreducible k-points) to 10 s (1,031 irreducible k-points) on 4 vCPUs (AMD EPYC), summing to 23 s.", "Together these used 4.6 vCPU-hours."]}}